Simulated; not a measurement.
{"formula": "Sc2Pt3In", "space_group": "P-3m1", "property": "plasma frequency and Fermi velocity", "method": {"name": "r²SCAN", "program": "The DFT code and BoltzTraP2 26.3.1", "known_error": "In our tests on 28 metals, its plasma frequencies missed the measured ones by 13% in the median and were mostly too high, most of all in the magnets Fe and FeSn, at 1.7 and 2.6 times the measured."}, "notes": ["BoltzTraP2 interpolated the bands from 15343 irreducible k-points. The sums over the Fermi surface are at 300 K, without spin–orbit coupling. The plasma frequency is Drude's, unscreened. All electrons are taken to have one mean free path λ, which isn't calculated. Correlations that make electrons heavier are left out."], "structure": {"cell": {"a": 4.629, "c": 11.391}, "sites": [["Sc", "1a", 0, 0, 0], ["Sc", "1b", 0, 0, 0.5], ["Sc", "2d", "1/3", "2/3", 0.1724], ["Pt", "2c", 0, 0, 0.2439], ["Pt", "2d", "1/3", "2/3", 0.4229], ["Pt", "2d", "1/3", "2/3", 0.9265], ["In", "2d", "1/3", "2/3", 0.6691]], "relaxed_in": "r²SCAN", "starting_structure": "a calculated one from the Alexandria database"}, "values": {"plasma_frequency_eV": 4.7, "rms_fermi_velocity_1e5_m_per_s": 5.65, "resistivity_times_mean_free_path_1e-16_ohm_m2": 13.2, "lowest_plasma_frequency_eV": 4.66, "highest_plasma_frequency_eV": 4.72, "resistivity_times_mean_free_path_along_best_axis_1e-16_ohm_m2": 13.0, "resistivity_times_mean_free_path_along_worst_axis_1e-16_ohm_m2": 13.6}, "ground_state": {"method": "r²SCAN", "program": "dft", "energy_above_hull_meV_per_atom": 8, "magnetic_order": "none"}, "notes_on_the_results": {"notes": ["The plasma frequency is 4.72 eV in the ab plane and 4.66 along c, with a root mean square of 4.70. On their own k-mesh, these sums have 0.47 states per eV and atom at the Fermi level.", "The resistivity times λ is 13.0 × 10⁻¹⁶ Ω m² in the ab plane and 13.6 along c, with a harmonic mean of 13.2.", "The remaining notes are on the crystal's structure and ground state.", "The crystal lies 8 meV per atom above another structure of this formula, one from our own calculations in space group P-3m1 too but with its atoms arranged differently."]}, "run_times": {"this_property": ["r²SCAN single point with band energies (12 atoms, 243 k-points, bands at 50 k-points): 21 s on 4 vCPUs (AMD EPYC).", "r²SCAN single point with band energies, 32 runs (12 atoms, 243 k-points): from 11 s (bands at 119 k-points) to 48 s (bands at 1,023 k-points) on 16 vCPUs (AMD EPYC), summing to 17 min.", "BoltzTraP2, band interpolation and Boltzmann transport, 5 runs (12 atoms, 7 bands): from 3 s (50 irreducible k-points) to 23 s (1,791 irreducible k-points) on 4 vCPUs (AMD EPYC), summing to 43 s.", "BoltzTraP2, band interpolation and Boltzmann transport, 2 runs (12 atoms, 7 bands): 1.7 min (5,439 irreducible k-points) and 21 min (15,343 irreducible k-points) on 32 vCPUs (Intel Xeon).", "Together these used 17 vCPU-hours."]}}